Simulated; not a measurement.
{"formula": "SrIr2Al2", "space_group": "P4/nmm", "property": "electric field gradients and quadrupole couplings", "method": {"name": "r²SCAN", "program": "dft", "known_error": "These runs use's own PAW data, which differ from the ground state's."}, "notes": ["The gradients are for atoms at rest. Vzz is the tensor's principal value of largest size. A coupling is the size of eQVzz/h, for the isotope's tabulated quadrupole moment Q (Stone, IAEA, INDC(NDS)-0833, 2021). A site's number counts its element's sites in the structure's order.", "Spin–orbit coupling is left out, which can move the gradients at and beside Ir. In our tests it moved some heavy elements' by next to nothing, and Bi's in Bi₂Se₃ by over half."], "caution": "Some of these results are doubtful; see the notes after them.", "structure": {"origin_choice": 2, "cell": {"a": 4.306, "c": 10.224}, "sites": [["Sr", "2c", 0.25, 0.25, 0.2412], ["Ir", "2a", 0.75, 0.25, 0], ["Ir", "2c", 0.25, 0.25, 0.6275], ["Al", "2b", 0.75, 0.25, 0.5], ["Al", "2c", 0.25, 0.25, 0.881]], "relaxed_in": "r²SCAN", "starting_structure": "a calculated one from the Open Quantum Materials Database"}, "values": {"sites": {"Sr": {"Vzz_1e21_V_per_m2": -0.52, "asymmetry": 0.0, "isotope": "87Sr", "quadrupole_coupling_size_MHz": 3.85, "highest_NQR_line_MHz": 0.642}, "Ir1": {"Vzz_1e21_V_per_m2": 30.7, "asymmetry": 0.0, "Vzz_axis": "along c", "isotope": "191Ir", "quadrupole_coupling_size_MHz": 606, "highest_NQR_line_MHz": 303}, "Ir2": {"Vzz_1e21_V_per_m2": -9.29, "asymmetry": 0.0, "Vzz_axis": "along c (towards a neighbouring Al)", "isotope": "191Ir", "quadrupole_coupling_size_MHz": 183, "highest_NQR_line_MHz": 91.7}, "Al1": {"Vzz_1e21_V_per_m2": 0.14, "asymmetry": 0.0, "isotope": "27Al", "quadrupole_coupling_size_MHz": 0.492, "highest_NQR_line_MHz": 0.148}, "Al2": {"Vzz_1e21_V_per_m2": -0.33, "asymmetry": 0.0, "isotope": "27Al", "quadrupole_coupling_size_MHz": 1.16, "highest_NQR_line_MHz": 0.347}}}, "ground_state": {"method": "r²SCAN", "program": "dft", "energy_above_hull_meV_per_atom": null, "magnetic_order": "none"}, "notes_on_the_results": {"notes": ["By Löwdin's projections in the DFT code, Ir1's d orbitals hold 8.23 electrons, and dxy + dx²−y² − (dxz + dyz)/2 − dz² is −0.19, with z along the axis of Vzz; Ir2's d orbitals hold 8.32 electrons, and dxy + dx²−y² − (dxz + dyz)/2 − dz² is +0.02, with z along the axis of Vzz. These counts move charge from anions to cations, so they compare only between sites with like neighbours, and to about 0.03 electron. A positive imbalance makes Vzz more positive, but uneven p orbitals, which aren't counted, often outweigh it.", "The gradient at Ir1 and Ir2 is less sure than the known error says.", "At Sr, Al1 and Al2, a coarser mesh of k-points may change the gradient by up to a quarter, or by 0.04 × 10²¹ V/m² where it is small.", "The remaining notes are on the crystal's structure and ground state.", "We don't give the energy above the hull, which is in doubt."]}, "run_times": {"this_property": ["r²SCAN single point with electric field gradients (10 atoms, 2,048 k-points): 88 s on 4 vCPUs (Intel Xeon).", "r²SCAN single point with electric field gradients on a coarser k-mesh as a check (10 atoms, 968 k-points): 18 s on 4 vCPUs (Intel Xeon).", "r²SCAN single point (10 atoms, 486 k-points): 17 s on 4 vCPUs (AMD EPYC).", "Together these used 8.2 vCPU-minutes."]}}